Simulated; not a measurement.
{"formula": "C4H5N3BrCl", "space_group": "P-1", "property": "effective masses", "method": {"name": "r²SCAN+rVV10 without spin–orbit coupling or phonons, as the bare bands' conductivity masses, averaged over each edge's carriers at 300 K", "program": "The DFT code and BoltzTraP2 26.3.1", "known_error": "We have no test on crystals of molecules or on bands as narrow as its electrons', whose masses depend strongly on the functional, and whose real carriers often hop as small polarons."}, "notes": ["A carrier's mass is the harmonic mean over directions.", "The distance to the next band is the least at one k-point, among the states within 0.1 eV of the edge.", "Values are capped at 50 mₑ. A heavier mass is only rough, and the interpolation's noise can make it far too light.", "Coordinates of k are in the reciprocal axes of the conventional cell.", "The remaining notes are on the crystal's structure and ground state.", "In a crystal of molecules, the gap in r²SCAN+rVV10 was typically 35 to 45% narrower than by G₀W₀ in our tests."], "structure": {"cell": {"a": 5.813, "b": 7.136, "c": 8.282, "alpha": 91.5, "beta": 102.03, "gamma": 103.62}, "sites": [["C", "2i", 0.0219, 0.3537, 0.2814], ["C", "2i", 0.0319, 0.743, 0.5814], ["C", "2i", 0.1607, 0.6712, 0.8583], ["C", "2i", 0.4248, 0.8746, 0.7208], ["H", "2i", 0.1035, 0.2702, 0.5339], ["H", "2i", 0.1431, 0.6048, 0.972], ["H", "2i", 0.2165, 0.0013, 0.1743], ["H", "2i", 0.3177, 0.9555, 0.3795], ["H", "2i", 0.5248, 0.7906, 0.9603], ["N", "2i", 0.2495, 0.8544, 0.5825], ["N", "2i", 0.3546, 0.0205, 0.2757], ["N", "2i", 0.379, 0.7845, 0.8575], ["Br", "2i", 0.3267, 0.5186, 0.2819], ["Cl", "2i", 0.1919, 0.2127, 0.8663]], "relaxed_in": "r²SCAN+rVV10", "starting_structure": "a measured one from the Crystallography Open Database"}, "values": {"electron_mass_mₑ": 5.8, "electron_masses_by_direction_mₑ": {"at 20° from [111]": 3.1, "at 9° from [01−1]": 7.2, "at 5° from a": 18}, "electron_density_of_states_mass_mₑ": 5.8, "effective_density_of_conduction_states_at_300_K_per_cm3": 3.5e+20, "conduction_bottom_at": "zone-boundary point k = (0, 0.5, −0.5)", "distance_to_the_next_conduction_band_eV": 0.24, "hole_mass_mₑ": 1.7, "hole_masses_by_direction_mₑ": {"at 16° from the normal to the bc plane": 0.82, "at 11° from b": 2.0, "normal to the ab plane": "over 50"}, "hole_density_of_states_mass_mₑ": 3.0, "effective_density_of_valence_states_at_300_K_per_cm3": 1.3e+20, "valence_top_at": "zone-boundary point k = (0, 0.5, 0)", "distance_to_the_next_valence_band_eV": 0.05}, "ground_state": {"method": "r²SCAN+rVV10", "program": "dft", "energy_above_hull_meV_per_atom": 197, "magnetic_order": "none"}, "notes_on_the_results": {"notes": ["Holes, whose edge lies at the zone-boundary point k = (0, 0.5, 0): 0.82 mₑ at 16° from the normal to the bc plane, 1.98 at 11° from b and 58 normal to the ab plane, with a harmonic mean of 1.72. Their density-of-states mass, with all bands and valleys, is 3.03 mₑ. At the edge's own wavevector, the next band lies 0.09 eV lower. Among the states within 0.1 eV of the edge, that vertical distance falls to about 0.05 eV."]}, "run_times": {"this_property": ["r²SCAN+rVV10 single point with band energies, 5 runs (28 atoms, 36 k-points): from 11 s (bands at 86 k-points) to 17 s (bands at 320 k-points) on 16 vCPUs (AMD EPYC), summing to 71 s.", "BoltzTraP2, band interpolation and Boltzmann transport (28 atoms, 4 bands, 610 irreducible k-points): 7 s on 4 vCPUs (AMD EPYC).", "Together these used 19 vCPU-minutes."]}}